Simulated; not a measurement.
{"formula": "C12H14O4S", "space_group": "P2_1", "property": "refractive index and optical absorption", "method": {"name": "r²SCAN+rVV10 by independent particles, moved to HSE06's gap, without excitons, local fields, phonons or spin–orbit coupling", "program": "dft", "known_error": "In our tests on three crystals of molecules or rare-gas atoms the refractive index was 6 to 9% too high, partly because their relaxed cells are denser than the measured ones."}, "notes": ["Local fields, which are strong in a molecule or a molecular ion, would lower the index most along its bonds, and can halve the birefringence, though they hardly changed a carbonate's.", "The onsets rest on HSE06's gap, which is too narrow in such crystals, and leave out excitons, which lower a real edge and so take back much of that error, or reverse it. In our two tests, that gap lay 0.3 and 0.4 eV above the measured edge of absorption.", "Coordinates of k are in the reciprocal axes of the conventional cell.", "The remaining notes are on the crystal's structure and ground state.", "In a crystal of molecules, the gap in r²SCAN+rVV10 was typically 35 to 45% narrower than by G₀W₀ in our tests."], "values": {"refractive_index_at_long_wavelengths": 1.7, "electronic_permittivity": 2.9, "refractive_index_at_589_nm": 1.73, "refractive_index_at_589_nm_by_polarisation": {"at 28° from a": 1.67, "along b": 1.69, "at 31° from c": 1.83}, "birefringence_at_long_wavelengths": 0.146, "birefringence_at_589_nm": 0.161, "abbe_number": 32, "onset_of_direct_absorption_at_1_per_μm_eV": 4.82, "onset_above_band_gap_eV": 0.06, "onset_of_direct_absorption_at_10_per_μm_eV": 4.93, "direct_absorption_at_589_nm_per_μm": 0, "efficiency_of_an_ideal_solar_cell_0.5_μm_thick_by_direct_absorption_percent": 0.0}, "structure": {"cell": {"a": 9.568, "b": 5.462, "c": 10.995, "beta": 92.12}, "sites": [["C", "2a", 0.1184, 0, 0.3747], ["C", "2a", 0.1393, 0.2074, 0.9596], ["C", "2a", 0.1818, 0.0632, 0.5768], ["C", "2a", 0.192, 0.0896, 0.0634], ["C", "2a", 0.1915, 0.8966, 0.6853], ["C", "2a", 0.2021, 0.4205, 0.9187], ["C", "2a", 0.221, 0.4207, 0.3608], ["C", "2a", 0.2525, 0.1501, 0.3775], ["C", "2a", 0.3051, 0.1928, 0.128], ["C", "2a", 0.3153, 0.089, 0.5045], ["C", "2a", 0.3179, 0.5173, 0.982], ["C", "2a", 0.3696, 0.4047, 0.0879], ["H", "2a", 0.0499, 0.1308, 0.9095], ["H", "2a", 0.0907, 0.8872, 0.7281], ["H", "2a", 0.1446, 0.9226, 0.0948], ["H", "2a", 0.1417, 0.2429, 0.6017], ["H", "2a", 0.167, 0.4915, 0.4391], ["H", "2a", 0.155, 0.4531, 0.2795], ["H", "2a", 0.1604, 0.5085, 0.837], ["H", "2a", 0.2229, 0.7129, 0.6589], ["H", "2a", 0.2687, 0.9669, 0.752], ["H", "2a", 0.3184, 0.5226, 0.3539], ["H", "2a", 0.368, 0.6812, 0.9491], ["H", "2a", 0.3823, 0.236, 0.5414], ["H", "2a", 0.4263, 0.8131, 0.5748], ["H", "2a", 0.4588, 0.4786, 0.1393], ["O", "2a", 0.0503, 0.927, 0.2875], ["O", "2a", 0.0799, 0.958, 0.4886], ["O", "2a", 0.3872, 0.8656, 0.4951], ["O", "2a", 0.4905, 0.6795, 0.7073], ["S", "2a", 0.3771, 0.0417, 0.2611]], "relaxed_in": "r²SCAN+rVV10", "starting_structure": "a measured one from the Crystallography Open Database"}, "ground_state": {"method": "r²SCAN+rVV10", "program": "dft", "energy_above_hull_meV_per_atom": 202, "magnetic_order": "none"}, "notes_on_the_results": {"notes": ["Every transition is moved up by 0.94 eV, which makes the least direct gap 4.82 eV, as in HSE06. The band gap in HSE06 is 4.76 eV, and without phonons nothing is absorbed between the two.", "The transition across r²SCAN+rVV10's least direct gap, at the zone-boundary point k = (0, 0, 0.5), is weak: its Kane energy 2|p|²/m is 0.64 eV, as a mean over polarisations. The first transition at that point whose mean Kane energy is 1 eV or more lies 1.58 eV higher.", "Some polarisation reaches 1 per μm at 4.82 eV, and at 5.49 eV all of them do, a spread of 0.67 eV. The first polarisation lies at 13° from c and the last at 39° from a, 40° apart. In between, the strongest absorption falls back to 0.07 per μm, at 5.38 eV.", "Up to 12 eV, the mean ε₂, smoothed by 0.1 eV, has 5 peaks, of which the lowest in energy and the most prominent are 1.3 at 5.1 eV, 2.9 at 6.1 eV, 2.9 at 6.5 eV and 2.3 at 10.4 eV.", "The remaining notes are on the crystal's structure and ground state.", "Its volume ends 6% smaller than in the measured structure from which it began. The calculation leaves out thermal and zero-point expansion."]}, "run_times": {"this_property": ["HSE06 single point with band energies (62 atoms, 12 k-points, bands at 7 k-points): 47 s on 16 vCPUs (AMD EPYC).", "r²SCAN+rVV10 single point with independent-particle optics (62 atoms, 36 k-points, 18-point k-mesh for the optics, 236 bands, k·p interpolation between the k-points): 67 s on 16 vCPUs (Intel Xeon).", "r²SCAN+rVV10 single point with independent-particle optics (62 atoms, 36 k-points, 1 k-point for the optics, 92 empty bands): 53 s on 16 vCPUs (Intel Xeon).", "Together these used 45 vCPU-minutes."]}}